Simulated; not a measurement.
{"formula": "WMo5Al2", "space_group": "P-4m2", "property": "surface energy and work function", "of": {"face": "(0 0 1)", "termination": "half a plane of Mo, with Mo2Al at 1.25 Å beneath it as cut"}, "method": {"name": "r²SCAN on a slab", "program": "dft", "known_error": "In our r²SCAN tests, work functions were 0.2 eV too low on average and up to 0.7 (37 faces of 16 crystals), and five elements' mean surface energies within 21% of measurement; compounds' are untested."}, "notes": ["The surface stress is rough: in our test on one face of a metal, it went from 0.8 to 1.9 N/m with the mesh and the thickness.", "The cut leaves half of one plane on each side, and a face that ends in a whole plane can have very different values.", "The cut breaks 32.8 Mo–Mo (3.03 to 3.05 Å), 24.6 Mo–Al (2.76 to 2.78 Å) and 4.1 W–Mo (2.49 Å) bonds per nm², for the two new faces together.", "The slab is bare and stoichiometric. A learned potential (PET-OMat) chose its cut and starting positions, from which r²SCAN relaxed it. A reconstruction may have been missed, and no other thickness was tried.", "The values leave out spin–orbit coupling."], "values": {"surface_energy_J_per_m2": 2.95, "work_function_eV": 4.24, "tensile_surface_stress_averaged_over_directions_N_per_m": 2.3, "outer_atoms_move_out_from_slab_middle_A": {"Mo": -0.14}}, "structure": {"cell": {"a": 4.939, "c": 4.973}, "sites": [["W", "1a", 0, 0, 0], ["Mo", "1d", 0, 0, 0.5], ["Mo", "4k", 0.2497, 0.5, 0.2484], ["Al", "2g", 0, 0.5, 0.7483]], "relaxed_in": "r²SCAN", "starting_structure": "a calculated one from the Open Quantum Materials Database", "slab": {"atoms": 48, "thickness_A": 14.9, "surface_cell": {"a": 6.98, "b": 6.98, "gamma": 90.0}}}, "ground_state": {"method": "r²SCAN", "program": "dft", "energy_above_hull_meV_per_atom": 5, "magnetic_order": "none"}, "notes_on_the_results": {"notes": ["Another cut of this face gives 2.98 J/m², as the mean of its two sides."]}, "run_times": {"this_property": ["The learned potential PET-OMat, first guess at the structure, which DFT may not use (8 atoms): 12 s on 4 vCPUs (AMD EPYC).", "The learned potential PET-OMat, screening and relaxations of candidate slabs, 3 runs (at most 112 atoms): from 52 s (1 face) to 3.1 min (12 faces) on 16 vCPUs (AMD EPYC), summing to 4.8 min.", "r²SCAN relaxation in a fixed cell, 6 runs (cell with vacuum): from 32 s (24 atoms, 64 k-points, 5 steps) to 5.6 min (48 atoms, 36 k-points, 10 steps) on 16 vCPUs, summing to 10 min.", "r²SCAN single point, 8 runs: from 31 s (24 atoms, 88 k-points, cell with vacuum) to 2.9 min (48 atoms, 64 k-points, cell with vacuum) on 16 vCPUs, summing to 9.1 min.", "r²SCAN single point, 3 runs (8 atoms): from 20 s (1,694 k-points) to 40 s (1,672 k-points) on 4 vCPUs (AMD EPYC), summing to 86 s.", "Together these used 6.5 vCPU-hours.", "These runs were for 6 cuts of its faces together."]}}